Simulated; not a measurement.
{"formula": "Ba2Au5Zn5", "space_group": "Pmmm", "property": "Bader charges", "method": {"name": "r²SCAN, with Bader's analysis of the density", "program": "our DFT code", "known_error": "In our tests on over 100 crystals, our DFT code's and VASP's mean charges of an element differed by 0.01 e in the median, and by about 0.3 e at most, in perchlorates, where our DFT code's match a calculation with all the electrons."}, "notes": ["Sites are numbered by element in the order of the structure's list, and are given only where an element's atoms differ by 0.05 e or more.", "A Bader charge is not an oxidation state: in a salt it's usually smaller, and in an alloy it also counts how the atoms share the space.", "Our own script averages the atoms' charges, and gives any maximum of the density on a bond between two like atoms of a non-metal or metalloid to those atoms.", "Electrons between the atoms, as in an electride, count as an atom's unless the density has a maximum there.", "The values leave out spin–orbit coupling."], "caution": "The crystal's structure or ground state is in some doubt; see the notes after the results.", "structure": {"cell": {"a": 4.287, "b": 5.7, "c": 10.354}, "sites": [["Ba", "1a", 0, 0, 0], ["Ba", "1g", 0, 0.5, 0.5], ["Au", "1d", 0.5, 0, 0.5], ["Au", "2q", 0, 0, 0.3176], ["Au", "2r", 0, 0.5, 0.1684], ["Zn", "1f", 0.5, 0.5, 0], ["Zn", "4v", 0.5, 0.251, 0.2487]], "relaxed_in": "r²SCAN", "starting_structure": "a calculated one from the Alexandria database"}, "values": {"mean_charges_e": {"Ba": 1.27, "Au": -0.73, "Zn": 0.23}, "charges_of_unlike_sites_e": {"Ba1": 1.23, "Ba2": 1.3, "Au1": -0.58, "Au2": -0.68, "Au3": -0.86, "Zn1": 0.14, "Zn2": 0.25}, "mean_basin_volumes_Å3": {"Ba": 25.9, "Au": 23.7, "Zn": 16.5}}, "ground_state": {"method": "r²SCAN", "program": "our DFT code", "energy_above_hull_meV_per_atom": 96, "magnetic_order": "none"}, "notes_on_the_results": {"notes": ["The remaining notes are on the crystal's structure and ground state.", "The crystal lies 96 meV per atom above another structure of this formula, one built by analogy with a form of Ba₂Ag₅Al₅, in space group Amm2."]}, "run_times": {"this_property": ["Our DFT code, r²SCAN single point with Bader charges (12 atoms, 378 k-points): 27 s on 16 vCPUs (Intel Xeon)."]}}